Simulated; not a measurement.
{"subject": "Diffusion of Cu in place of Si, with one Si vacancy, along the coincidence interface of tetragonal MoSi2(110) with Ta-terminated WC-type TaN(0001)", "series": ["Vacancies, alone or with a guest, diffusing along the coincidence interface of tetragonal MoSi2(110) with Ta-terminated WC-type TaN(0001), in which the moving element changes", "Diffusion of Cu in place of Si, with one Si vacancy, along interfaces of MoSi2 (C11b), in which the liner or cap changes"], "method": "Plane-wave PAW r²SCAN, at a cutoff of 510 eV, with no spin–orbit coupling, zero-point energy, tunnelling or entropy. The periodic cell has 135 sites and one defect, 9.0 Å from its images. Its size is fixed, as are the atoms at its second interface, 13.6 Å away through the MoSi2 and 11.1 Å on the other side. The perfect crystal's cell has 81 sites, and meshes that are about as dense. The perfect crystal's lowest form was also relaxed in r²SCAN in a cell of 432 sites. That changes its lowest energy by -0.67 eV in r²SCAN, -0.64 eV in PBEsol and -0.63 eV in RPBE, and the segregation energies count from there. The perfect crystal's barriers are still the smaller cell's. A learned potential proposed the defect's forms and the hops between them, some of several atoms at once, from 4.5 Å into the MoSi2, where heights are negative, to 1.0 Å beyond the interface. The guest wasn't tried on the sites of the TaN or inside that, where it may lie lower. An optimiser of ours then relaxed on r²SCAN's forces the forms that might be lowest, and the forms and saddles of the lowest routes, aiming at 0.03 eV/Å, on 6 k-points and with a Gaussian smearing of 0.25 eV. Those runs had no spin. It passed by those of the host's hops that the potential, corrected by the case's DFT results, put about 0.3 eV or more under their route's top. For some lesser hop it found only a path that stays under the route's top, and no saddle. Hops in which atoms pass from site to site in a ring round the cell, or that take an antisite about half its width from the rest of the defect, were left out. Each relaxed hop was traced from end to end, in steps that move no atom by more than about 1 Å, so a short one may have no points but its ends and its top. No frequencies were calculated. Each energy is a single point on 34 k-points, with a search for lower electronic states, extrapolated from a smearing of 0.15 eV. There the program solves a few k-points and interpolates to the rest, and the search's trials take a coarser mesh. The other methods are such single points on r²SCAN's deciding structures, on 34 k-points, scaled to their own volume of MoSi2: PBEsol (480 eV, lengths × 0.9978) and RPBE (480 eV, lengths × 1.0101). Lengths, charges and moments are r²SCAN's. A route is a chain of hops that carries Cu on without end, at least partly along the named direction, and its migration barrier is its highest point over that defect's lowest form. A guest and its vacancy or extra atom travel together, within about half the cell's width, so routes on which they part are left out. Of the host's atoms only Si was sent from site to site, so forms and routes with antisites weren't sought, though any that turned up count. They could raise or lower the barrier. Each migration barrier counts from the lowest state in its own cell, so where the interface binds the mover it can have a higher one than the crystal and still carry more.", "known_errors": "In random cases without a gap, a second search, twice as hard and on another potential, changed the easiest direction's value by 0.03 eV on average (2% of the mean value), and by over 0.1 eV in 4 of 32, and the other direction's by 0.02 eV on average (1% of the mean value), and by over 0.1 eV in 3 of 32. In tests, mostly of metals' grain boundaries, a new search in a cell of about twice the area changed the easiest direction's value by 0.15 eV on average (8% of the mean value), and by over 0.1 eV in 7 of 12, and the other direction's by 0.13 eV on average (6% of the mean value), and by over 0.1 eV in 3 of 11. One ordered boundary or interface at 0 K isn't a real one, which is more disordered and has many routes. In MoSi2 and WSi2 a defect's energy can converge slowly with the cell's size. So a weak binding's sign may differ at a lower coverage. ", "lab_check": "This sort missed its lab check, of activation energies along wires' interfaces. Differences between liners or caps were off by 0.39 eV, or 128% of their measured size. Real liners and caps are often amorphous, and ours are crystals.", "clean_interface": {"method": "r²SCAN", "surface_cells_of_wire_and_partner": [4, 9], "angle_between_their_shortest_lattice_vectors_deg": 0.1, "wire_strain_percent": 0, "partner_principal_strains_percent": [2.8, 2.5], "wire_thickness_A": 13.6, "partner_thickness_A": 11.0, "wire_atoms_in_a_full_layer": 12, "wire_atoms_added_at_the_interface": 0, "wires_outer_layers": [{"atoms": 12, "spacing_from_the_partners_first_layer_A": 2.36}], "pairs_across_the_interface": {"Mo-N": {"shortest_A": 3.85}, "Mo-Ta": {"shortest_A": 2.56, "within_3.89_A": {"pairs_per_nm2": 24.0, "mean_A": 3.26}}, "Si-N": {"shortest_A": 3.72}, "Si-Ta": {"shortest_A": 2.53, "within_3.37_A": {"pairs_per_nm2": 25.4, "mean_A": 2.82}}}, "work_of_separation_J_m2": 4.58, "work_of_parting_one_layer_within_the_wire_J_m2": 3.77, "found_by": "learned potentials' searches over translations and the number of the wire's formula units, with the lowest forms relaxed in r²SCAN. The orientation and termination were chosen, and the interface was kept sharp."}, "in_the_perfect_crystal": [{"defect": "Cu in place of Si, with one Si vacancy", "searched": {"PET-MAD": {"starts": 42, "forms": 12, "paths": 11}, "r²SCAN": {"forms": 7, "paths": 2}}, "forms": [{"form": "A", "Cu": {"neighbours_A": {"Si": [2.45, 2.45, 2.53, 2.58, 3.15, 3.15, 3.18, 3.18], "Mo": [2.65, 2.68, 2.7, 2.7, 2.73]}, "next_atom_beyond_those_A": 4.11, "Voronoi_volume_A3": 14.7, "from_the_nearest_Si_site_A": 0.09, "Bader_charge_e": -0.14}, "emptiest_Si_site_before_it_was_emptied": {"neighbours_A": {"Si": [2.58, 2.63, 2.63, 2.63, 2.63, 3.2, 3.2, 3.2, 3.2], "Mo": [2.6, 2.6, 2.6, 2.6, 2.62]}, "next_atom_beyond_those_A": 4.11, "Voronoi_volume_A3": 13.4}, "nearest_atom_to_that_site_now_A": 2.48, "Cu_to_that_A": 2.56, "over_the_lowest_form_eV": {"r²SCAN": 0.0}}, {"form": "B", "Cu": {"neighbours_A": {"Si": [2.52, 2.52, 2.52, 2.52, 2.54, 3.17, 3.17, 3.18, 3.18], "Mo": [2.65, 2.69, 2.69, 2.69, 2.69]}, "next_atom_beyond_those_A": 4.07, "Voronoi_volume_A3": 13.2, "from_the_nearest_Si_site_A": 0.06, "Bader_charge_e": -0.17}, "emptiest_Si_site_before_it_was_emptied": {"neighbours_A": {"Si": [2.58, 2.63, 2.63, 2.63, 2.63, 3.2, 3.2, 3.2, 3.2], "Mo": [2.6, 2.6, 2.6, 2.6, 2.62]}, "next_atom_beyond_those_A": 4.11, "Voronoi_volume_A3": 13.4}, "nearest_atom_to_that_site_now_A": 2.48, "Cu_to_that_A": 6.36, "over_the_lowest_form_eV": {"r²SCAN": 0.13}}, {"form": "C", "Cu": {"neighbours_A": {"Si": [2.52, 2.52, 2.52, 2.52, 2.53, 3.16, 3.17, 3.17, 3.17], "Mo": [2.65, 2.69, 2.69, 2.69, 2.69]}, "next_atom_beyond_those_A": 4.07, "Voronoi_volume_A3": 13.1, "from_the_nearest_Si_site_A": 0.05, "Bader_charge_e": -0.18}, "emptiest_Si_site_before_it_was_emptied": {"neighbours_A": {"Si": [2.58, 2.63, 2.63, 2.63, 2.63, 3.2, 3.2, 3.2, 3.2], "Mo": [2.6, 2.6, 2.6, 2.6, 2.62]}, "next_atom_beyond_those_A": 4.11, "Voronoi_volume_A3": 13.4}, "nearest_atom_to_that_site_now_A": 2.46, "Cu_to_that_A": 6.1, "over_the_lowest_form_eV": {"r²SCAN": 0.16}}, {"form": "D", "Cu": {"neighbours_A": {"Si": [2.47, 2.47, 2.5, 2.56, 2.56], "Mo": [2.66, 2.66, 2.67, 2.73, 2.73]}, "next_atom_beyond_those_A": 3.17, "Voronoi_volume_A3": 13.3, "from_the_nearest_Si_site_A": 0.09, "Bader_charge_e": -0.21}, "emptiest_Si_site_before_it_was_emptied": {"neighbours_A": {"Si": [2.58, 2.63, 2.63, 2.63, 2.63, 3.2, 3.2, 3.2, 3.2], "Mo": [2.6, 2.6, 2.6, 2.6, 2.62]}, "next_atom_beyond_those_A": 4.11, "Voronoi_volume_A3": 13.4}, "nearest_atom_to_that_site_now_A": 2.47, "Cu_to_that_A": 3.12, "over_the_lowest_form_eV": {"r²SCAN": 0.32}}], "main_hops": [{"hop": 1, "between_forms": ["A", "A"], "atoms_that_move_A": [["Cu", 2.5]], "Cu_at_the_top": {"neighbours_A": {"Mo": [2.46, 2.46], "Si": [2.53, 2.53, 2.53, 2.53]}, "next_atom_beyond_those_A": 3.19, "Voronoi_volume_A3": 16.3, "Bader_charge_e": -0.02}, "top_over_its_two_ends_eV": {"r²SCAN": [0.34, 0.34]}, "top_over_the_lowest_form_eV": {"r²SCAN": 0.34}}, {"hop": 2, "between_forms": ["D", "A"], "atoms_that_move_A": [["Si", 2.52]], "Si_at_the_top": {"neighbours_A": {"Cu": [2.32], "Mo": [2.39, 2.4], "Si": [2.43]}, "next_atom_beyond_those_A": 2.78, "Voronoi_volume_A3": 16.4, "Bader_charge_e": 0.05}, "top_over_its_two_ends_eV": {"r²SCAN": [0.27, 0.59]}, "top_over_the_lowest_form_eV": {"r²SCAN": 0.59}}], "lowest_route_in_any_direction": {"hops_in_a_repeat": 10, "repeat_A": 4.53, "highest_hop": 2}}], "at_the_interface": [{"defect": "Cu in place of Si, with one Si vacancy", "searched": {"PET-MAD": {"starts": 272, "forms": 236, "paths": 367}, "r²SCAN": {"forms": 28, "paths": 25, "further_tops_looked_at": 17}}, "forms": [{"form": "A", "Cu": {"height_A": -1.01, "neighbours_A": {"Si": [2.49, 2.62, 2.63, 3.07], "Ta": [2.57, 2.79], "Mo": [2.59, 2.64, 2.78, 2.96]}, "next_atom_beyond_those_A": 3.32, "Voronoi_volume_A3": 15.6, "from_the_nearest_Si_site_A": 0.14, "Bader_charge_e": -0.31}, "emptiest_Si_site_before_it_was_emptied": {"height_A": -1.43, "neighbours_A": {"Mo": [2.44, 2.58, 2.62, 2.69], "Si": [2.45, 2.52, 2.58, 2.65, 3.02, 3.04], "Ta": [2.53]}, "next_atom_beyond_those_A": 3.84, "Voronoi_volume_A3": 13.2}, "nearest_atom_to_that_site_now_A": 2.24, "Cu_to_that_A": 2.47, "over_the_lowest_form_eV": {"r²SCAN": 0.0}}, {"form": "B", "Cu": {"height_A": -0.93, "neighbours_A": {"Si": [2.43, 2.5, 2.74, 2.8, 3.17], "Ta": [2.62, 2.72, 3.04], "Mo": [2.7, 2.71, 2.72, 2.81]}, "next_atom_beyond_those_A": 3.5, "Voronoi_volume_A3": 14.3, "from_the_nearest_Si_site_A": 0.12, "Bader_charge_e": -0.34}, "emptiest_Si_site_before_it_was_emptied": {"height_A": -1.43, "neighbours_A": {"Mo": [2.44, 2.58, 2.62, 2.69], "Si": [2.45, 2.52, 2.58, 2.65, 3.02, 3.04], "Ta": [2.53]}, "next_atom_beyond_those_A": 3.84, "Voronoi_volume_A3": 13.2}, "nearest_atom_to_that_site_now_A": 2.26, "Cu_to_that_A": 4.53, "over_the_lowest_form_eV": {"r²SCAN": 0.01}}, {"form": "C", "Cu": {"height_A": -0.96, "neighbours_A": {"Si": [2.46, 2.48, 2.65], "Ta": [2.62, 2.67], "Mo": [2.68, 2.68, 2.81, 2.82]}, "next_atom_beyond_those_A": 3.23, "Voronoi_volume_A3": 15.4, "from_the_nearest_Si_site_A": 0.12, "Bader_charge_e": -0.34}, "emptiest_Si_site_before_it_was_emptied": {"height_A": -1.43, "neighbours_A": {"Mo": [2.44, 2.54, 2.57, 2.72], "Si": [2.45, 2.57, 2.58, 2.67, 3.0, 3.06], "Ta": [2.53]}, "next_atom_beyond_those_A": 3.82, "Voronoi_volume_A3": 13.2}, "nearest_atom_to_that_site_now_A": 2.25, "Cu_to_that_A": 2.56, "over_the_lowest_form_eV": {"r²SCAN": 0.09}}, {"form": "D", "Cu": {"height_A": -1.01, "neighbours_A": {"Si": [2.57, 2.58, 2.59], "Mo": [2.62, 2.65, 2.82, 2.83], "Ta": [2.64, 2.7]}, "next_atom_beyond_those_A": 3.19, "Voronoi_volume_A3": 15.6, "from_the_nearest_Si_site_A": 0.18, "Bader_charge_e": -0.3}, "emptiest_Si_site_before_it_was_emptied": {"height_A": -1.43, "neighbours_A": {"Mo": [2.44, 2.54, 2.57, 2.72], "Si": [2.45, 2.57, 2.58, 2.67, 3.0, 3.06], "Ta": [2.53]}, "next_atom_beyond_those_A": 3.82, "Voronoi_volume_A3": 13.2}, "nearest_atom_to_that_site_now_A": 2.05, "Cu_to_that_A": 2.69, "over_the_lowest_form_eV": {"r²SCAN": 0.28}}, {"form": "E", "Cu": {"height_A": -0.97, "neighbours_A": {"Si": [2.44, 2.51, 2.55, 2.74], "Ta": [2.58, 2.76], "Mo": [2.64, 2.68, 2.76, 2.8]}, "next_atom_beyond_those_A": 3.29, "Voronoi_volume_A3": 14.1, "from_the_nearest_Si_site_A": 0.12, "Bader_charge_e": -0.31}, "emptiest_Si_site_before_it_was_emptied": {"height_A": -3.51, "neighbours_A": {"Si": [2.45, 2.54, 2.6, 2.62, 2.64], "Mo": [2.56, 2.59, 2.6, 2.61, 2.64]}, "next_atom_beyond_those_A": 3.15, "Voronoi_volume_A3": 13.0}, "nearest_atom_to_that_site_now_A": 2.14, "Cu_to_that_A": 4.21, "over_the_lowest_form_eV": {"r²SCAN": 0.79}}, {"form": "F", "Cu": {"height_A": -1.45, "neighbours_A": {"Si": [2.38, 2.45, 2.46, 2.49, 2.9, 3.04], "Ta": [2.5], "Mo": [2.51, 2.64, 2.66, 2.72]}, "next_atom_beyond_those_A": 3.91, "Voronoi_volume_A3": 12.6, "from_the_nearest_Si_site_A": 0.25, "Bader_charge_e": -0.42}, "emptiest_Si_site_before_it_was_emptied": {"height_A": -1.1, "neighbours_A": {"Si": [2.52, 2.67, 2.68, 2.78], "Mo": [2.56, 2.57, 2.6, 2.7], "Ta": [2.71, 2.71]}, "next_atom_beyond_those_A": 3.15, "Voronoi_volume_A3": 14.0}, "nearest_atom_to_that_site_now_A": 2.26, "Cu_to_that_A": 4.41, "over_the_lowest_form_eV": {"r²SCAN": 1.1}}], "main_hops": [{"hop": 1, "between_forms": ["one that isn't listed", "one that isn't listed"], "atoms_that_move_A": [["Si", 2.75], ["Cu", 2.4]], "Cu_at_the_top": {"height_A": -1.58, "neighbours_A": {"Si": [2.26, 2.39, 2.42, 2.49], "Mo": [2.51, 2.54, 2.66], "Ta": [2.73]}, "next_atom_beyond_those_A": 3.33, "Voronoi_volume_A3": 13.6, "Bader_charge_e": -0.43}, "top_over_the_lowest_form_eV": {"r²SCAN": 1.67}}, {"hop": 2, "between_forms": ["one that isn't listed", "one that isn't listed"], "atoms_that_move_A": [["Si", 2.28], ["Si", 0.9]], "Si_at_the_top": {"height_A": -3.43, "neighbours_A": {"Mo": [2.37, 2.38, 2.39, 2.39]}, "next_atom_beyond_those_A": 2.94, "Voronoi_volume_A3": 16.3, "Bader_charge_e": 0.06}, "top_over_the_lowest_form_eV": {"r²SCAN": 1.79}}, {"hop": 3, "between_forms": ["D", "F"], "atoms_that_move_A": [["Si", 2.54], ["Cu", 2.5]], "Cu_at_the_top": {"height_A": -1.44, "neighbours_A": {"Si": [2.38, 2.38, 2.47], "Mo": [2.41, 2.44]}, "next_atom_beyond_those_A": 2.83, "Voronoi_volume_A3": 14.6, "Bader_charge_e": -0.33}, "top_over_its_two_ends_eV": {"r²SCAN": [1.53, 0.72]}, "top_over_the_lowest_form_eV": {"r²SCAN": 1.82}}, {"hop": 4, "between_forms": ["A", "E"], "atoms_that_move_A": [["Si", 2.38], ["Si", 2.15]], "Si_at_the_top": {"height_A": -3.43, "neighbours_A": {"Mo": [2.37, 2.38, 2.38, 2.39]}, "next_atom_beyond_those_A": 2.87, "Voronoi_volume_A3": 16.2, "Bader_charge_e": 0.05}, "top_over_its_two_ends_eV": {"r²SCAN": [1.87, 1.09]}, "top_over_the_lowest_form_eV": {"r²SCAN": 1.87}}], "lowest_route_along_[-111]": {"hops_in_a_repeat": 29, "repeat_A": {"[-111]": 4.5, "the normal to [-111]": 7.84}, "highest_hop": 4, "migration_barrier_eV": {"r²SCAN": 1.87, "PBEsol": 1.81, "RPBE": 1.69}}, "lowest_route_along_the_normal_to_[-111]": {"hops_in_a_repeat": 29, "repeat_A": {"[-111]": 4.5, "the normal to [-111]": 7.84}, "highest_hop": 4, "migration_barrier_eV": {"r²SCAN": 1.87, "PBEsol": 1.81, "RPBE": 1.69}}}], "result": {"along [-111]": {"migration_barrier_eV": {"r²SCAN": 1.87, "PBEsol": 1.81, "RPBE": 1.69}}, "along the normal to [-111]": {"migration_barrier_eV": {"r²SCAN": 1.87, "PBEsol": 1.81, "RPBE": 1.69}}, "segregation_energy_eV_negative_if_bound": {"r²SCAN": -2.08, "PBEsol": -1.93, "RPBE": -1.84}, "easiest_top_over_the_lowest_state_in_the_perfect_crystal_eV": {"r²SCAN": -0.2, "PBEsol": -0.11, "RPBE": -0.15}, "easiest_direction_less_the_perfect_crystal_eV": {"r²SCAN": 1.28, "PBEsol": 1.3, "RPBE": 1.2}, "with_the_segregation_energy_counted": {"about": "That difference plus the segregation energy is the change in the activation energy of the flux that this defect carries, while it's dilute and in equilibrium with the perfect crystal. A strongly bound one soon fills its sites, and then gains less. Another defect may carry more."}, "log10_rates": {"about": "The common logarithm of (kT/h) exp(−E/kT), per second, with that migration barrier as E. The prefactor is assumed, and entropies and correlation are left out, so it may be off by a few powers of ten. It's for a defect that is already there.", "at_100_C": {"easiest direction": {"r²SCAN": -12.4, "PBEsol": -11.6, "RPBE": -9.9, "spread": 2.5}}, "at_400_C": {"easiest direction": {"r²SCAN": -0.9, "PBEsol": -0.4, "RPBE": 0.5, "spread": 1.4}}}}, "structures": {"of": "Cu in place of Si, with one Si vacancy, at the interface, relaxed in r²SCAN", "cell_A": [[9.0347, 0.0, 0.0], [4.4959, 7.8367, 0.0], [-0.1181, 0.2051, 24.6637]], "interface_at_z_A": 12.33, "symbols": "Mo Mo Mo Mo N N N N N N N N N Ta Ta Ta Ta Ta Ta Ta Ta Ta Si Si Si Si Si Si Si Si Mo Mo Mo Mo Mo Mo Mo Mo Mo Mo Mo Mo Mo Mo Mo Mo Mo Mo Mo Mo Ta Ta Ta Ta Ta Ta Ta Ta Ta N N N N N N N N N Ta Ta Ta Ta Ta Ta Ta Ta Ta N N N N N N N N N Ta Ta Ta Ta Ta Ta Ta Ta Ta Si Si Si Si Si Si Si Si Si Si Si Si Si Si Si Si Si Si Si Si Si Si Si Si Si Si Si Si Si Si Si Si Si Si Si Si Si Si Cu", "lowest_form_A": [[8.52, 0.36, 24.51], [4.01, 0.33, 24.52], [10.94, 4.19, 24.5], [6.29, 4.3, 24.5], [7.55, 7.9, 20.69], [6.04, 5.26, 20.69], [4.55, 2.67, 20.67], [4.52, 7.89, 20.7], [3.02, 5.26, 20.65], [1.53, 2.68, 20.65], [10.58, 7.89, 20.66], [9.0, 5.3, 20.58], [7.56, 2.65, 20.66], [9.07, 7.04, 22.06], [7.54, 4.37, 22.05], [6.1, 1.79, 22.21], [6.05, 6.99, 22.22], [4.49, 4.33, 22.14], [3.07, 1.87, 22.11], [12.07, 6.96, 22.11], [10.45, 4.49, 22.0], [9.12, 1.79, 22.11], [1.76, 1.58, 24.41], [8.51, 3.01, 24.38], [6.4, 1.42, 0.06], [4.11, 2.88, 24.4], [4.08, 5.66, 24.41], [10.72, 6.9, 24.38], [8.62, 5.54, 24.27], [6.46, 6.65, 0.06], [5.27, 6.01, 2.1], [9.8, 6.0, 2.06], [3.03, 2.08, 2.08], [7.56, 2.11, 2.09], [6.41, 4.05, 4.35], [10.93, 4.05, 4.35], [4.16, 0.13, 4.37], [8.68, 0.13, 4.36], [7.54, 2.09, 6.62], [3.02, 2.09, 6.62], [9.79, 6.01, 6.62], [5.27, 6.0, 6.62], [8.7, 0.14, 8.86], [4.13, 0.14, 8.89], [10.91, 4.07, 8.9], [6.38, 4.03, 8.85], [5.37, 5.89, 11.16], [9.66, 5.89, 11.15], [2.94, 2.29, 11.16], [7.57, 2.1, 11.14], [9.06, 7.01, 13.56], [7.55, 4.44, 13.4], [6.06, 1.84, 13.48], [6.03, 7.05, 13.54], [4.48, 4.42, 13.46], [3.08, 1.68, 13.62], [12.07, 7.02, 13.36], [10.64, 4.42, 13.5], [9.12, 1.84, 13.48], [7.54, 7.85, 15.04], [6.04, 5.29, 14.92], [4.55, 2.68, 14.97], [4.52, 7.9, 14.93], [3.04, 5.3, 14.94], [1.55, 2.68, 14.98], [10.58, 7.9, 14.94], [9.07, 5.28, 14.93], [7.57, 2.67, 14.91], [9.06, 7.02, 16.38], [7.56, 4.41, 16.34], [6.06, 1.8, 16.36], [6.04, 7.02, 16.39], [4.55, 4.41, 16.36], [3.05, 1.8, 16.4], [12.07, 7.03, 16.33], [10.57, 4.41, 16.36], [9.07, 1.8, 16.36], [7.54, 7.89, 17.83], [6.04, 5.28, 17.8], [4.56, 2.67, 17.82], [4.53, 7.89, 17.81], [3.04, 5.29, 17.79], [1.53, 2.67, 17.81], [10.57, 7.9, 17.8], [9.05, 5.28, 17.79], [7.56, 2.66, 17.8], [9.04, 7.03, 19.23], [7.54, 4.41, 19.21], [6.06, 1.79, 19.25], [6.04, 7.02, 19.27], [4.54, 4.41, 19.25], [3.04, 1.79, 19.26], [12.06, 7.02, 19.23], [10.56, 4.41, 19.21], [9.07, 1.79, 19.24], [7.56, 7.32, 2.16], [0.76, 0.79, 2.09], [12.05, 7.32, 2.1], [5.26, 0.77, 2.16], [5.29, 3.41, 2.09], [3.03, 4.7, 2.07], [9.82, 3.4, 2.05], [7.55, 4.7, 2.09], [8.68, 5.36, 4.37], [6.38, 6.66, 4.39], [4.15, 5.36, 4.39], [10.91, 6.65, 4.36], [6.43, 1.45, 4.39], [4.14, 2.74, 4.37], [1.91, 1.45, 4.38], [8.67, 2.74, 4.39], [9.82, 3.4, 6.65], [7.52, 4.69, 6.63], [5.28, 3.39, 6.63], [3.0, 4.7, 6.67], [12.05, 7.32, 6.66], [5.28, 0.78, 6.69], [7.53, 7.32, 6.66], [0.76, 0.78, 6.68], [1.89, 1.45, 8.99], [8.65, 2.72, 8.9], [6.4, 1.39, 9.02], [4.14, 2.74, 8.95], [4.14, 5.38, 8.94], [10.92, 6.69, 9.04], [8.68, 5.38, 8.84], [6.4, 6.67, 8.93], [7.6, 7.48, 11.32], [0.63, 0.59, 11.22], [5.34, 3.25, 11.2], [2.96, 5.03, 11.24], [9.71, 3.4, 11.22], [7.54, 4.67, 10.88], [9.88, 8.47, 11.32]], "top_of_the_easiest_route_A": [[8.52, 0.36, 24.51], [4.01, 0.33, 24.52], [10.94, 4.19, 24.5], [6.29, 4.3, 24.5], [7.55, 7.9, 20.69], [6.04, 5.26, 20.69], [4.55, 2.67, 20.67], [4.52, 7.89, 20.7], [3.02, 5.26, 20.65], [1.53, 2.68, 20.65], [10.58, 7.89, 20.66], [9.0, 5.3, 20.58], [7.56, 2.65, 20.66], [9.07, 7.04, 22.06], [7.54, 4.37, 22.05], [6.1, 1.79, 22.21], [6.05, 6.99, 22.22], [4.49, 4.33, 22.14], [3.07, 1.87, 22.11], [12.07, 6.96, 22.11], [10.45, 4.49, 22.0], [9.12, 1.79, 22.11], [1.76, 1.58, 24.41], [8.51, 3.01, 24.38], [6.4, 1.42, 0.06], [4.11, 2.88, 24.4], [4.08, 5.66, 24.41], [10.72, 6.9, 24.38], [8.62, 5.54, 24.27], [6.46, 6.65, 0.06], [5.26, 6.0, 2.1], [9.8, 5.99, 2.04], [3.03, 2.07, 2.07], [7.56, 2.1, 2.08], [6.41, 4.04, 4.34], [10.92, 4.04, 4.33], [4.16, 0.12, 4.35], [8.67, 0.12, 4.34], [7.54, 2.06, 6.62], [3.02, 2.07, 6.59], [9.78, 5.99, 6.52], [5.27, 5.99, 6.61], [8.75, 0.12, 8.88], [4.07, 0.22, 8.91], [10.96, 3.94, 8.92], [6.32, 3.96, 8.86], [5.36, 5.88, 11.17], [9.76, 5.86, 11.27], [2.92, 2.2, 11.18], [7.57, 2.03, 11.15], [9.05, 7.03, 13.59], [7.56, 4.46, 13.34], [6.06, 1.87, 13.52], [6.04, 7.08, 13.52], [4.5, 4.43, 13.46], [3.11, 1.71, 13.66], [12.06, 7.11, 13.33], [10.66, 4.39, 13.52], [9.14, 1.84, 13.48], [7.54, 7.86, 15.05], [6.05, 5.31, 14.9], [4.57, 2.7, 14.99], [4.53, 7.92, 14.93], [3.05, 5.3, 14.94], [1.55, 2.68, 14.99], [10.58, 7.92, 14.95], [9.07, 5.29, 14.93], [7.58, 2.69, 14.9], [9.06, 7.03, 16.39], [7.56, 4.42, 16.32], [6.07, 1.81, 16.38], [6.04, 7.02, 16.39], [4.55, 4.43, 16.36], [3.05, 1.8, 16.41], [12.07, 7.04, 16.33], [10.57, 4.42, 16.36], [9.07, 1.81, 16.36], [7.54, 7.89, 17.83], [6.05, 5.29, 17.8], [4.56, 2.68, 17.83], [4.53, 7.9, 17.81], [3.04, 5.3, 17.79], [1.53, 2.67, 17.81], [10.57, 7.9, 17.81], [9.05, 5.28, 17.79], [7.56, 2.67, 17.8], [9.05, 7.03, 19.23], [7.54, 4.41, 19.21], [6.06, 1.8, 19.26], [6.04, 7.02, 19.27], [4.54, 4.41, 19.25], [3.04, 1.8, 19.26], [12.07, 7.02, 19.24], [10.56, 4.42, 19.21], [9.07, 1.8, 19.24], [7.55, 7.32, 2.16], [0.76, 0.78, 2.1], [12.05, 7.31, 2.09], [5.27, 0.76, 2.16], [5.29, 3.4, 2.1], [3.02, 4.69, 2.07], [9.82, 3.39, 2.05], [7.54, 4.7, 2.08], [8.66, 5.34, 4.36], [6.38, 6.64, 4.4], [4.14, 5.35, 4.39], [10.92, 6.64, 4.35], [6.43, 1.43, 4.39], [4.13, 2.73, 4.36], [1.91, 1.44, 4.37], [8.67, 2.73, 4.39], [9.8, 3.39, 6.66], [7.54, 4.69, 6.72], [5.27, 3.38, 6.62], [3.0, 4.68, 6.67], [12.03, 7.28, 6.71], [5.27, 0.76, 6.67], [7.53, 7.3, 6.68], [0.76, 0.76, 6.63], [1.86, 1.41, 8.96], [8.63, 2.78, 8.9], [6.4, 1.34, 8.92], [4.16, 2.73, 8.98], [4.09, 5.39, 8.91], [11.7, 7.3, 10.61], [9.78, 6.01, 8.9], [6.46, 6.57, 8.91], [7.62, 7.34, 11.3], [0.72, 0.62, 11.2], [5.38, 3.25, 11.22], [3.02, 4.78, 11.23], [9.71, 3.36, 11.23], [7.64, 4.73, 10.68], [9.75, 8.52, 11.38]]}, "run_times": ["search for forms and paths on the learned potential PET-MAD (134 atoms): 1,514 s on 16 vCPUs (AMD EPYC).", "r²SCAN relaxations of forms, paths and saddles in the DFT code, 18 runs (134 atoms): 13 to 187 s each on one H100.", "force constants on the learned potential PET-MAD, from which DFT's optimiser starts, 12 runs (134 atoms): 46 to 191 s each on 8 vCPUs (AMD EPYC, Intel Xeon).", "search for forms and paths on the learned potential PET-MAD, 15 runs (80 to 134 atoms): 2 to 678 s each on 8 vCPUs (AMD EPYC, Intel Xeon).", "r²SCAN single point, with a search for lower electronic states, in the DFT code, 12 runs (134 to 432 atoms): 46 to 106 s each on one H100.", "PBEsol stresses of the perfect crystal, for its lattice, in the DFT code (3 atoms): 20 s on 16 vCPUs (AMD EPYC).", "PBEsol single point, with a search for lower electronic states, in the DFT code, 6 runs (134 to 432 atoms): 25 to 31 s each on one H100.", "RPBE stresses of the perfect crystal, for its lattice, in the DFT code (3 atoms): 19 s on 16 vCPUs (AMD EPYC).", "RPBE single point, with a search for lower electronic states, in the DFT code, 6 runs (134 to 432 atoms): 26 to 39 s each on one H100.", "r²SCAN single point, with a search for lower electronic states, in the DFT code (135 atoms): 53 s on one H200.", "PBEsol single point, with a search for lower electronic states, in the DFT code (135 atoms): 27 s on one H200.", "RPBE single point, with a search for lower electronic states, in the DFT code (135 atoms): 31 s on one H200.", "r²SCAN relaxations of forms, paths and saddles in the DFT code, 7 runs (80 atoms): 114 to 560 s each on 8 vCPUs (AMD EPYC 9755).", "r²SCAN single point, with a search for lower electronic states, in the DFT code, 9 runs (80 to 81 atoms): 231 to 566 s each on 8 vCPUs (AMD EPYC, AMD EPYC 9755).", "PBEsol single point, with a search for lower electronic states, in the DFT code, 5 runs (80 to 81 atoms): 141 to 241 s each on 8 vCPUs (AMD EPYC, AMD EPYC 9755).", "RPBE single point, with a search for lower electronic states, in the DFT code, 5 runs (80 to 81 atoms): 97 to 246 s each on 8 vCPUs (AMD EPYC, AMD EPYC 9755).", "r²SCAN relaxation (80 atoms): 80 s on 8 vCPUs (AMD EPYC 9755).", "rev-vdW-DF2 stresses of the perfect crystal, for its lattice, in the DFT code (3 atoms): 36 s on 16 vCPUs (Intel Xeon).", "rev-vdW-DF2 single point, with a search for lower electronic states, in the DFT code, 2 runs (80 to 81 atoms): 126 to 254 s each on 8 vCPUs (AMD EPYC, AMD EPYC 9755).", "r²SCAN relaxation (431 atoms): 24 s on one H100.", "rev-vdW-DF2 single point, with a search for lower electronic states, in the DFT code, 2 runs (431 to 432 atoms): 31 to 35 s each on one H100."]}